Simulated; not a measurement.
{"formula": "SnTe", "space_group": "Pnma", "property": "point defect", "of": {"defect": "Sb on Sn's site"}, "method": {"name": "r²SCAN+rVV10 supercell at one k-point, searched from several starting structures in PBEsol, corrected for its size, and set against HSE06's band edges", "program": "VASP 6.6.1, with our DFT code for the band edges and the permittivity, and pydefect 0.10.1 for the correction", "known_error": "Twenty donors' levels were 0.15 eV from measured ones on average, but the seven deeper than 0.1 eV were 0.4 off and the worst 1.4; formation energies were 0.5 eV off for Schottky and Frenkel pairs, nearly all in halides, and a like calculation of neutral oxygen vacancies was 0.8 eV off."}, "notes": ["Charges from +1 to −3 were calculated, in a supercell of 48 atoms whose images lie 9.5 Å apart. There, at one mean-value k-point, away from Γ, VASP relaxed 20 defect structures with PBEsol, and then, with r²SCAN+rVV10, the best at each charge that the defect held. A relaxation stops, often at its first step in the second functional, once it is predicted to gain under 4 meV more in the first or 8 meV in the second, and that gain is counted. One that runs out of steps may have up to 50 meV left. The size correction (after Kumagai and Oba) uses a static permittivity of 26 to 54 by axis.", "Only the nearest neighbours are listed, so longer bonds may be left out."], "caution": "Some of these results are doubtful; see the notes after them.", "values": {"host_band_gap_eV": 0.47, "stable_charges": [1, 0], "transition_levels": [{"charges": "+1/0", "above_valence_band_eV": 0.46, "below_conduction_band_eV": 0.0, "kind": "shallow donor"}], "formation_energy_with_fermi_level_at_valence_band_top_eV": {"+1": 0.11, "0": 0.58, "-1": 1.76}, "formation_energy_with_fermi_level_in_mid_gap_eV": 0.35, "growth_for_these_energies": {"favours_the_defect": "most", "chemical_potentials_from_elements_at_0_K_eV": {"Sb": 0.0, "Sn": -0.29}, "in_equilibrium_with": ["elemental Sb", "solid Sn₅Sb₂Te₈ (structure by analogy)"]}}, "structure": {"cell": {"a": 12.256, "b": 4.429, "c": 4.748}, "sites": [["Sn", "4c", 0.12, 0.25, 0.0922], ["Te", "4c", 0.358, 0.25, 0.0112]], "relaxed_in": "r²SCAN+rVV10", "starting_structure": "a calculated one from the Open Quantum Materials Database"}, "ground_state": {"method": "r²SCAN+rVV10", "program": "our DFT code", "energy_above_hull_meV_per_atom": 13, "magnetic_order": "none"}, "notes_on_the_results": {"notes": ["Aligned by the mean electrostatic potential, HSE06's valence-band top lies 0.11 eV below r²SCAN+rVV10's, and its conduction-band bottom 0.08 eV above r²SCAN+rVV10's, whose gap is 0.27 eV with the supercell's settings. These values leave out spin–orbit coupling, which narrows the ground state's gap by 0.08 eV. Unless it is said below, a deep level stays put while those edges move, so its depth changes by that edge's shift.", "The level (+1/0) is shallow: no deeper state of its electron was found by a search that began in PBEsol, and a hydrogen-like model with a calculated band mass of 0.19 free-electron masses binds it by under 0.01 eV.", "At a charge of +1, it has 5 Te at 2.82 to 3.57 Å, where Sn had 5 Te at 2.94 to 3.55 Å.", "At a charge of −1 it or the atoms near it can rearrange, but the best such structure that was found misses being stable by 0.72 eV where it comes nearest: it has 4 Te at 2.82 to 3.57 Å, where Sn had 5 Te at 2.94 to 3.55 Å (of which 1 Te is now 3.52 Å away).", "With the Fermi level at the valence-band top, the formation energy is 2.21 eV at a charge of −2 and 2.85 eV at −3. By these runs those charges are never stable, and in a larger cell the defect may not keep them.", "The remaining notes are on the crystal's structure and ground state.", "The crystal lies 13 meV per atom above another structure of this formula, a measured one (COD 4031692) in space group Fm-3m.", "In r²SCAN+rVV10, a gap as narrow as this crystal's is often half the real one, or less."]}, "run_times": {"this_property": ["Our DFT code, r²SCAN single point, 2 runs (8 atoms): 8 s (40 k-points) and 15 s (168 k-points) on 4 vCPUs (AMD EPYC).", "Our DFT code, r²SCAN single point with band energies (8 atoms, 100 k-points, bands at 121 k-points): 8 s on 16 vCPUs (AMD EPYC).", "Our DFT code, r²SCAN single point with band energies, 4 runs (8 atoms): from 10 s (72 k-points, bands at 4 k-points) to 14 s (100 k-points, bands at 10 k-points) on 4 vCPUs, summing to 48 s.", "Our DFT code, HSE06 single point with band energies (8 atoms, 72 k-points, bands at 8 k-points): 3.0 min on 16 vCPUs (AMD EPYC).", "Our DFT code, r²SCAN DFPT Γ-point phonons, permittivity and Born charges with their ground state (8 atoms, 168 k-points, further k-points of its own for the field's response): 1.7 min on 16 vCPUs (AMD EPYC).", "pydefect, finite-size charge corrections, 21 runs: 2 to 4 s each on 4 vCPUs (Intel Xeon), summing to 58 s.", "Its runs, timed or not, include those on the perfect crystal, and any on an element, but not those behind its hull of competing phases."]}}